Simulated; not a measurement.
{"material": "amorphous Y₀.₇Ca₀.₃O₁.₃₅ on GaN", "family": "amorphous insulators on GaN and silicon carbide", "design": {"channel": "GaN", "host": "Y", "guest": "Ca", "share": 0.3, "nitrogen": 0}, "what": "one cell of amorphous Y₀.₇Ca₀.₃O₁.₃₅", "formula": "Ca13Y30O58", "method": "Quenched from the melt with the learned potential PET-MAD, which also gave the vibrations, and relaxed with its cell in r²SCAN (our DFT code). The gap with vibrations is from one snapshot, so its difference from the gap at rest is noisy. A gap is at Γ. It passes over one filled level for every 20 anions, and up to as many empty ones that are spread over fewer than ten atoms. The optical permittivity is from r²SCAN in VASP.", "check_against_measurements": {"summary": "Barriers for holes were compared with 18 photoemission values from three groups, mostly of simple oxides on GaN. A change of insulator within one group's values was 0.63 eV off, against 1.03 eV for predicting no change, but among the metal oxides alone it was hardly better than predicting no change. Barriers for electrons failed the same check (1.6 eV off, no better than no change), and oxynitrides, the interface's own dipole and the other properties are unchecked.", "properties": {"barrier for holes": {"bar": "missed, with an error in a change of 0.63 eV, where 0.5 was allowed and predicting no change gives 1.03", "least_change_taken_as_resolved": "0.65 eV"}}, "failed": {"barrier for electrons": "an error in a change of 1.63 eV, against a bar of 0.50 and 1.60 for predicting no change"}}, "known_limit": "Against 12 measured cases on GaN and SiC, ten of this method's conduction edges were within about 0.8 eV, as often high as low. MgO's was about 3 eV too low, and that of an oxide of Al and Ti 1.5 eV too high. So a change in the barrier for electrons between insulators was no better than predicting none.", "caveats": ["By our own rule, a cell is partly crystallised if its cations' strongest Bragg peak is over half a perfect crystal's. Glassy ones have 0.15 to 0.4 of it, and some lie between.", "The hybrid's gaps of these glasses can miss those of real films by about 2 eV either way. Silica's is 9.9 eV against a measured 8.9 (Afanas'ev and Stesmans, 2000), and MgO's barriers on GaN are 2.3 eV for holes and 0.1 for electrons, against a measured 1.2 and 2.8 (Supardan and colleagues, 2019)."], "quench_ps": 13.8, "partly_crystallised": false, "density_g_cm3": 4.085, "optical_permittivity_zz": 3.472, "gap_ev": {"r2scan": 3.463, "hse06": 4.418, "dielectric_dependent_pbe0": 5.477, "dielectric_dependent_pbe0_with_vibrations": 5.325}, "cations": {"Ca": {"anions_around": 5.077, "median_bond_angstrom": 2.308}, "Y": {"anions_around": 5.6, "median_bond_angstrom": 2.263}}, "largest_force_left_ev_angstrom": 0.042, "structure_from_learned_potential": {"lattice_angstrom": [[11.844, 0.0, 0.0], [0.0, 11.844, 0.0], [0.0, 0.0, 11.844]], "sites_fractional": [["O", 0.1479, 0.2433, 0.2478], ["Ca", 0.9799, 0.7554, 0.9353], ["Y", 0.8306, 0.3995, 0.5453], ["Ca", 0.7008, 0.6945, 0.0088], ["O", 0.3312, 0.833, 0.7708], ["O", 0.8639, 0.2825, 0.3992], ["Y", 0.1402, 0.8855, 0.7517], ["Ca", 0.5839, 0.3414, 0.0276], ["Ca", 0.5839, 0.2266, 0.7621], ["Y", 0.3469, 0.3057, 0.6477], ["O", 0.4742, 0.3905, 0.7451], ["O", 0.9959, 0.7736, 0.4613], ["Y", 0.1763, 0.8112, 0.4336], ["Y", 0.4782, 0.8274, 0.1292], ["O", 0.3049, 0.61, 0.8337], ["O", 0.1579, 0.5198, 0.2968], ["O", 0.8169, 0.9282, 0.2563], ["O", 0.3674, 0.9304, 0.0258], ["Y", 0.6311, 0.0111, 0.6284], ["O", 0.0983, 0.6109, 0.0179], ["Y", 0.5247, 0.3278, 0.3492], ["Ca", 0.5176, 0.0903, 0.2253], ["O", 0.4748, 0.142, 0.6061], ["O", 0.6432, 0.5122, 0.9261], ["O", 0.8227, 0.8688, 0.9753], ["Y", 0.9847, 0.6679, 0.6219], ["O", 0.1452, 0.8552, 0.9395], ["Y", 0.027, 0.229, 0.0871], ["O", 0.5211, 0.6365, 0.679], ["Y", 0.3055, 0.7625, 0.9393], ["O", 0.9921, 0.1483, 0.9135], ["O", 0.5085, 0.7286, 0.94], ["Y", 0.5716, 0.4697, 0.6069], ["O", 0.385, 0.4167, 0.2664], ["Y", 0.4732, 0.534, 0.865], ["O", 0.6505, 0.1907, 0.9362], ["O", 0.8665, 0.1512, 0.1594], ["Y", 0.0917, 0.4049, 0.635], ["O", 0.1816, 0.0567, 0.7284], ["Y", 0.3197, 0.6702, 0.64], ["O", 0.9884, 0.4926, 0.5086], ["Y", 0.7876, 0.3005, 0.2324], ["Y", 0.2255, 0.167, 0.3901], ["O", 0.1976, 0.3093, 0.4991], ["Y", 0.1825, 0.1777, 0.8648], ["O", 0.3053, 0.6747, 0.4461], ["Ca", 0.3695, 0.0227, 0.7144], ["O", 0.6011, 0.9706, 0.0985], ["O", 0.8753, 0.3782, 0.9359], ["Ca", 0.6927, 0.71, 0.5727], ["O", 0.8078, 0.5844, 0.6463], ["O", 0.5409, 0.9942, 0.8048], ["Y", 0.4851, 0.0784, 0.9619], ["O", 0.106, 0.8101, 0.2451], ["O", 0.3392, 0.6963, 0.1216], ["O", 0.0523, 0.5468, 0.7545], ["O", 0.4761, 0.8891, 0.595], ["O", 0.6033, 0.6913, 0.1888], ["O", 0.4028, 0.168, 0.3576], ["Ca", 0.7939, 0.0907, 0.3746], ["O", 0.934, 0.3211, 0.6818], ["O", 0.9698, 0.8126, 0.7502], ["O", 0.6445, 0.9985, 0.4463], ["O", 0.6701, 0.4666, 0.443], ["O", 0.6956, 0.8462, 0.6948], ["Y", 0.2897, 0.4893, 0.4218], ["Y", 0.1738, 0.6509, 0.1809], ["Y", 0.2961, 0.306, 0.1188], ["Y", 0.4358, 0.9952, 0.4521], ["O", 0.6368, 0.4236, 0.2017], ["Ca", 0.8289, 0.9296, 0.7938], ["Y", 0.7799, 0.0032, 0.0882], ["O", 0.4447, 0.3898, 0.503], ["Ca", 0.6506, 0.8581, 0.3206], ["O", 0.6513, 0.1957, 0.2978], ["Ca", 0.4638, 0.5476, 0.1542], ["O", 0.2464, 0.9859, 0.4426], ["O", 0.7652, 0.0989, 0.7172], ["Ca", 0.0378, 0.3837, 0.345], ["Y", 0.7144, 0.5781, 0.2887], ["O", 0.8692, 0.6238, 0.196], ["Y", 0.9175, 0.7766, 0.3013], ["O", 0.4535, 0.2102, 0.0978], ["O", 0.2674, 0.498, 0.6095], ["O", 0.1411, 0.3627, 0.0139], ["O", 0.7527, 0.7222, 0.3947], ["O", 0.402, 0.4412, 0.0108], ["O", 0.2023, 0.3354, 0.7701], ["Y", 0.5266, 0.8143, 0.771], ["O", 0.1982, 0.1396, 0.049], ["O", 0.7031, 0.3691, 0.6918], ["O", 0.1625, 0.7614, 0.6158], ["Y", 0.859, 0.2278, 0.8202], ["Y", 0.1748, 0.4896, 0.882], ["Ca", 0.1932, 0.9606, 0.0931], ["O", 0.3754, 0.1689, 0.8388], ["O", 0.8543, 0.6192, 0.9389], ["Y", 0.9438, 0.5075, 0.0562], ["O", 0.9443, 0.3773, 0.1812], ["O", 0.4661, 0.9107, 0.292], ["Y", 0.7964, 0.4974, 0.8171]]}, "structure_after_r2scan": {"lattice_angstrom": [[11.826, -0.31, 0.232], [-0.31, 11.867, -0.081], [0.232, -0.081, 11.935]], "sites_fractional": [["O", 0.1573, 0.2351, 0.2388], ["Ca", 0.9763, 0.7417, 0.937], ["Y", 0.823, 0.3989, 0.5435], ["Ca", 0.697, 0.693, 0.9919], ["O", 0.3345, 0.8285, 0.7724], ["O", 0.8709, 0.2828, 0.4054], ["Y", 0.1466, 0.8747, 0.7626], ["Ca", 0.5951, 0.3567, 0.021], ["Ca", 0.548, 0.2471, 0.7518], ["Y", 0.3302, 0.318, 0.6252], ["O", 0.4541, 0.4056, 0.7298], ["O", 0.0002, 0.7685, 0.4685], ["Y", 0.1852, 0.8106, 0.4366], ["Y", 0.4862, 0.8404, 0.1297], ["O", 0.299, 0.6015, 0.8368], ["O", 0.1649, 0.5215, 0.2937], ["O", 0.8265, 0.9253, 0.2597], ["O", 0.3756, 0.9323, 0.027], ["Y", 0.6544, 0.0141, 0.635], ["O", 0.0889, 0.5878, 0.0222], ["Y", 0.5252, 0.3385, 0.3442], ["Ca", 0.5253, 0.1007, 0.2194], ["O", 0.4437, 0.1621, 0.5996], ["O", 0.6428, 0.506, 0.9007], ["O", 0.8216, 0.8476, 0.9795], ["Y", 0.994, 0.659, 0.6226], ["O", 0.1494, 0.8328, 0.9471], ["Y", 0.0224, 0.2192, 0.0939], ["O", 0.5215, 0.6478, 0.6725], ["Y", 0.3131, 0.7575, 0.9413], ["O", 0.8977, 0.0961, 0.948], ["O", 0.5096, 0.7281, 0.9316], ["Y", 0.5707, 0.4811, 0.5984], ["O", 0.3895, 0.4258, 0.2616], ["Y", 0.4724, 0.5371, 0.8597], ["O", 0.6444, 0.2136, 0.9069], ["O", 0.8615, 0.1527, 0.1843], ["Y", 0.0749, 0.3927, 0.6383], ["O", 0.1833, 0.0481, 0.7461], ["Y", 0.3192, 0.6667, 0.6414], ["O", 0.9937, 0.4873, 0.5121], ["Y", 0.7911, 0.3095, 0.2464], ["Y", 0.2281, 0.1611, 0.3829], ["O", 0.1877, 0.3038, 0.4902], ["Y", 0.2025, 0.1782, 0.874], ["O", 0.3137, 0.6791, 0.4501], ["Ca", 0.3721, 0.0257, 0.7163], ["O", 0.6129, 0.9869, 0.086], ["O", 0.8718, 0.368, 0.9483], ["Ca", 0.7162, 0.7173, 0.5818], ["O", 0.81, 0.5799, 0.6445], ["O", 0.545, 0.0063, 0.7965], ["Y", 0.501, 0.0822, 0.9595], ["O", 0.1104, 0.808, 0.2507], ["O", 0.3352, 0.7032, 0.1235], ["O", 0.0409, 0.5358, 0.7601], ["O", 0.4812, 0.9078, 0.5972], ["O", 0.6036, 0.6998, 0.1838], ["O", 0.4046, 0.1781, 0.3504], ["Ca", 0.8028, 0.0962, 0.3669], ["O", 0.9038, 0.3383, 0.7007], ["O", 0.9741, 0.801, 0.7571], ["O", 0.653, 0.008, 0.4532], ["O", 0.6747, 0.463, 0.4312], ["O", 0.7038, 0.8546, 0.7009], ["Y", 0.289, 0.4987, 0.4181], ["Y", 0.1636, 0.6486, 0.1779], ["Y", 0.31, 0.3164, 0.122], ["Y", 0.4488, 0.0155, 0.4578], ["O", 0.6528, 0.429, 0.1929], ["Ca", 0.8485, 0.9335, 0.8063], ["Y", 0.8016, 0.9978, 0.0839], ["O", 0.4392, 0.41, 0.4923], ["Ca", 0.6531, 0.8631, 0.3313], ["O", 0.6487, 0.2063, 0.3093], ["Ca", 0.4571, 0.5648, 0.1522], ["O", 0.2551, 0.9864, 0.441], ["O", 0.7993, 0.0871, 0.7089], ["Ca", 0.0464, 0.3759, 0.3476], ["Y", 0.7091, 0.5873, 0.2862], ["O", 0.8761, 0.6242, 0.2102], ["Y", 0.921, 0.7806, 0.3116], ["O", 0.4587, 0.2162, 0.0949], ["O", 0.2498, 0.4987, 0.6031], ["O", 0.1654, 0.3326, 0.0014], ["O", 0.7486, 0.7271, 0.3991], ["O", 0.4151, 0.4473, 0.0143], ["O", 0.1901, 0.3257, 0.7613], ["Y", 0.5271, 0.821, 0.7639], ["O", 0.1454, 0.1003, 0.0326], ["O", 0.6804, 0.3661, 0.6688], ["O", 0.1683, 0.7591, 0.6177], ["Y", 0.8247, 0.214, 0.8397], ["Y", 0.1631, 0.4779, 0.8811], ["Ca", 0.1919, 0.9446, 0.0961], ["O", 0.3814, 0.1673, 0.8537], ["O", 0.8496, 0.6045, 0.9422], ["Y", 0.9242, 0.5037, 0.0663], ["O", 0.9578, 0.3745, 0.1846], ["O", 0.4788, 0.9248, 0.291], ["Y", 0.8132, 0.4835, 0.809]]}, "run_times": ["r²SCAN and HSE06 on the channel's crystal in our DFT code (4 atoms): 11 s on 16 vCPUs (Intel Xeon).", "melt, quench and vibrations of the glass with PET-MAD, 6 runs (101 atoms): 851 to 2,012 s each on 4 vCPUs (AMD EPYC, Intel Xeon).", "r²SCAN relaxation of the glass in our DFT code, 6 runs (101 atoms): 153 to 250 s each on 16 vCPUs (AMD EPYC, Intel Xeon).", "levels of the glass in our DFT code, once with HSE06 and twice with dielectric-dependent PBE0, 6 runs (101 atoms): 224 to 438 s each on 16 vCPUs (AMD EPYC, Intel Xeon).", "melt and quench of the insulator on the channel with PET-MAD, 10 runs (285 atoms): 1,092 to 7,835 s each on 16 vCPUs (AMD EPYC, Intel Xeon).", "r²SCAN relaxation of the stack in our DFT code, 10 runs (375 atoms): 367 to 908 s each on 16 vCPUs (AMD EPYC, Intel Xeon)."]}